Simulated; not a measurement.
{"defect": "Ga in place of Al", "place": "3.1 Å into the amorphous Al₂O₃ from interface 2, the N face, (000-1), of GaN under Al₂O₃", "stack": "Al₂O₃ on GaN(0001)", "series": ["Ga on the Al site of amorphous Al₂O₃ in a stack of Al₂O₃ on GaN(0001), by its depth at interface 2, the N face, (000-1), of GaN under Al₂O₃"], "model": "The clean cell has 285 atoms and is 11.5 × 11.5 Å in the plane. It repeats 13 Å of GaN and 11 Å of amorphous Al₂O₃, with no vacuum. The cell is a periodic stack of 13 Å of GaN(0001), at its own r²SCAN lattice in the plane, and 11 Å of amorphous Al₂O₃, of about 3.2 g/cm³. The channel's two faces have 14 Ga–O, 12 N–Al, 3 N–H and 1 Ga–H bonds. The film has just enough oxygen to close every shell. The learned potentials NEP89 and PET-MAD melted the film and cooled it over about 110 ps, with restraints that kept the faces' chosen bonds, the layers and a small dipole, and hindered its crystallising. It was chosen from several such quenches for a clean gap and a weak field in the channel, in r²SCAN. r²SCAN made and undid 24 defects in it, to let it settle, and relaxed its atoms and its period. A real interface has many local structures, and this is only one model. The disorder of so small a cell leaves a built-in field of about 0.9 V/nm in the film, in HSE06, which shifts its levels with depth. The Al₂O₃ has partly ordered, following the crystal, with its O in five planes, so it is no true glass, though its band edges are taken as the glass's.", "method": "Plane-wave PAW DFT in our DFT code, with waves that fade out about a cutoff of 510 eV and end at 561, the one k-point (¼, ¼, ¼) and 0.01 eV of Gaussian smearing. The meta-GGA r²SCAN and the screened hybrid HSE06 each relaxed all the atoms, at a fixed lattice. The learned potential PET-MAD, which knows no charge, relaxed 48 starts near this site and proposed 9 forms. Rough neutral single points, and then the relaxed states' orbitals, suggested which charges could be stable with the Fermi level between about -1.1 and 4.3 eV on HSE06's scale below. No charge past ±4 was tried, nor past ±2 in a cell that differs from the clean one only by an O atom or an added H. r²SCAN relaxed the likeliest forms, and some that were built by rule, with the charge 0 or −1. In each charge that it held, it also relaxed any new form among the lowest two that another learned potential found from those forms and 32 or more distortions. That search had two rounds, whose starts and forms are counted together, repeats included. The second had more and other distortions, and handed up to twice as many forms to r²SCAN. HSE06 relaxed the lowest of them and further starts, with the charge 0 or −1. Each charge's lowest state was then solved again, in every functional, with a free spin and a search for lower electronic states. A charge counts only if it stays at the defect. Its periodic images are removed by this study's own solution of Komsa and Pasquarello's model, with a Gaussian charge and a fitted dipole between layers of calculated permittivity, lined up at the far atoms. As a check, HSE06 relaxed each state again in a cell of twice the area, without that search. A layer's band edges are calculated apart, in the same functional on a k-mesh, and lined up by the potential at its inner atoms. They are the bulk material's, and lack a thin layer's confinement, though a monolayer's are those of the lone sheet. A crystal's have r²SCAN's shift from spin–orbit coupling, which nothing else has, and a glass's lie in the tails of its bands. No energy has vibrations or temperature.", "known_errors": "Against 10 measured levels of dangling bonds at Si and SiC under SiO₂, HSE06 was 0.58 eV off on average (28% of the gap). That failed our check, as it did no better between like cases than predicting no change. On Si its +1/0 levels were on average 0.31 eV too low (28%), and its 0/−1 levels 0.13 eV too high (12%). On SiC those of a C adatom over a second-layer C, which may not be the measured centre, were 2.01 eV too high (62%). On the hollow site, which was tried afterwards, its +1/0 level was 0.43 eV too low (13%), and its 0/−1 level 0.92 eV too high (28%). Against 46 measured levels of main-group defects in bulk crystals, placed in the middle of such stacks' channels, HSE06 gave a value for 43, and was 0.13 eV off on average (7% of the gap). That missed our marks, but beat predicting no change between like cases. Against 24 measured levels of transition metals placed likewise, HSE06 was 0.18 eV off on average (13% of the gap). That passed our check. Against 9 measured levels in insulators, which are less surely assigned, HSE06 gave a value for 7, and was 0.54 eV off on average (8% of the insulator's calculated gap), mostly too low. That missed our marks, but beat predicting no change between like cases. Against 36 measured valence offsets at insulators, HSE06 was 0.73 eV off on average (36% of their size), mostly too low. That missed our marks, but beat predicting no change between like cases. HSE06's isotropic hyperfine couplings were a median of 22% from 9 measured ones. That missed our marks, but beat predicting no change between like cases. This stack's HSE06 barrier for holes from GaN into amorphous Al₂O₃, at its (0001) face, is 0.65 eV (60%) under the median of 5 laboratories' measurements, which span 1.4 eV. This stack's HSE06 barrier for holes from GaN into amorphous Al₂O₃, at its (000-1) face, is 0.56 eV (28%) under one laboratory's measurement. This stack's HSE06 barrier for electrons from GaN into amorphous Al₂O₃, at its (0001) face, is 0.40 eV (18%) under one laboratory's measurement. A 4×4 k-mesh moved r²SCAN's formation energies of seven defects by up to 0.03 eV (about 1%) in a stack on Si that is 12 Å wide, and a Si vacancy's by 0.18 eV (about 5%) in one of 11 Å. The search for forms had one round unless the method says two, and it can miss a lower one, above all in a glass. After one round, a harder search put some charge over 0.1 eV lower in r²SCAN in 18 of 70 random defects, by 0.55 eV on average (19% of those formation energies) and up to 1.3. After two, a third round did so in 8 of 50 others, by 0.47 eV on average (23% of those formation energies) and up to 1.0. A state with fewer than two unpaired electrons had our DFT code's light search for lower electronic states, and its standard one lowered none of 180 such states. In 139 defects, VASP's r²SCAN levels on the same structures differed by 0.02 eV on average (0.8% of the first layer's HSE06 gap).", "notes": ["None of the other charges that were tried gave HSE06 a deep level in that range. This cell can't show a shallow level.", "The defect may have further levels in its own layer's wider gap, since a charge whose orbital lies in the bands of GaN can't be kept on it here."], "conventions": "Edges, levels and orbitals count from each functional's own valence edge of GaN, where that layer comes nearest to the defect. A formation energy has the Fermi level there, and exchanges atoms with α-Ga and fcc Al. A solid element has its r²SCAN structure, a dense k-mesh, and no spin unless it's Cr, Mn, Fe, Co or Ni. A hybrid's energy for a metal is a doubtful zero, as the program often warned there of an unstable state, and its search lowered Co and Ni by 0.1 to 0.3 eV an atom. Atoms keep their numbers in the clean stack. The near atoms' places count from the defect's centre, with z across the layers. Each is at its periodic image nearest that, so a bond may cross the cell's edge. An IAO charge is an atom's charge in our DFT code's intrinsic atomic orbitals.", "the_site_in_the_clean_stack_in_HSE06": {"atoms": [{"atom": "Al236", "bonds_angstrom": ["O 1.706", "O 1.707", "O 1.749", "O 1.774"], "bond_angles_degrees": [91.1, 102.6, 110.6, 111.7, 112.6, 125.6], "iao_charge": 1.37}]}, "band_edges_eV": {"HSE06": {"GaN": {"valence": 0.0, "conduction": 3.21}, "amorphous Al₂O₃": {"valence": -1.12, "conduction": 4.32}}, "HISS": {"GaN": {"valence": 0.0, "conduction": 4.06}, "amorphous Al₂O₃": {"valence": -1.39, "conduction": 5.12}}, "TASK": {"GaN": {"valence": 0.0, "conduction": 3.11}, "amorphous Al₂O₃": {"valence": -0.95, "conduction": 5.17}}, "r²SCAN": {"GaN": {"valence": 0.0, "conduction": 2.36}, "amorphous Al₂O₃": {"valence": -0.86, "conduction": 3.51}}, "G₀W₀ from HSE06, in the bulk crystal, on HSE06's scale, with no like correction to the defect's levels": {"known_error": "G₀W₀'s edges aren't shown to be better than the hybrids'. It has no vertex terms or vibrations, its gap of Si is 1.41 eV, or 26% over the 1.12 measured at room temperature, and a start from r²SCAN made seven crystals' gaps 6 to 15% narrower.", "GaN": {"valence": -0.8, "conduction": 3.11}}}, "lowest held charges as the Fermi level rises through the gap of GaN": {"HSE06": ["0"], "HISS": ["0"], "TASK": ["0"], "r²SCAN": ["0"]}, "charge_states": [{"charge": "0", "formation_energy_eV": {"HSE06": 3.17, "HISS": 3.3, "r²SCAN": 3.24}, "in_HSE06": {"net_spin_moment_mu_B": 0, "atoms": [{"atom": "Ga286", "bonds_angstrom": {"O266": 1.764, "O184": 1.775, "O229": 1.825, "O216": 1.876}, "bond_angles_degrees": [88.4, 101.0, 108.9, 111.4, 112.5, 128.9], "iao_charge": 1.17}], "new_bonds_angstrom": {"O184–Ga286": 1.77, "O216–Ga286": 1.88, "O229–Ga286": 1.83, "O266–Ga286": 1.76}, "largest_move_of_a_host_atom_angstrom": {"within 5 Å": 0.1, "beyond": 0.02}, "included_correction_for_periodic_images_eV": 0.0, "near_atoms_angstrom": {"Ga286": [0.0, 0.0, 0.0], "O266": [1.62, 0.51, -0.47], "O184": [-0.65, -1.64, 0.16], "O229": [-1.26, 1.19, -0.56], "O216": [0.12, 0.08, 1.87], "Al183": [-0.5, -1.59, 2.12], "Al247": [-0.43, 2.22, -1.72], "Al241": [-2.08, -1.98, -0.73], "Al259": [1.64, 0.82, 2.36], "O185": [0.84, -1.35, -2.69], "Al194": [-3.06, 1.01, -0.43], "Al244": [2.3, 2.34, -0.11], "Al240": [3.2, -0.31, -0.68], "O258": [0.93, 3.02, -1.03], "O175": [-1.8, -1.58, -2.43], "O210": [1.75, 2.45, 1.62], "O187": [0.9, -2.74, 1.95]}}, "change of HSE06's formation energy in a cell of twice the area, eV": 0.0, "higher_forms_without_the_electronic_search": {"r²SCAN": [{"eV_higher": 0.3, "net_spin_moment_mu_B": 0, "new_bonds_angstrom": {"O155–Al228": 2.29, "Al178–O217": 2.2, "O184–Ga286": 1.82, "Al186–O256": 2.12, "O216–Ga286": 1.92, "O219–Al247": 2.16, "O229–Ga286": 1.82, "Al247–O265": 1.9, "O266–Ga286": 1.77}, "broken_bonds_angstrom": {"Al173–O265": 2.93, "O237–Al262": 2.41, "Al247–O256": 3.54}}, {"eV_higher": 0.68, "net_spin_moment_mu_B": 0, "new_bonds_angstrom": {"O155–Al228": 2.17, "O184–Ga286": 1.91, "O185–Ga286": 2.23, "O219–Al247": 1.93, "O229–Ga286": 1.93, "O256–Ga286": 2.08, "O266–Ga286": 1.81}, "broken_bonds_angstrom": {"Al247–O256": 3.12}}]}}], "to_add_to_HSE06's_formation_energies_eV": {"with Al from amorphous Al₂O₃ that is in equilibrium with the element O": -7.49}, "charges_tried_and_not_held": {"HSE06": {"−1": "an electron lay in the stack's own empty states, wholly or in part"}, "r²SCAN": {"−1": "an electron lay in the stack's own empty states, wholly or in part"}}, "agreement_of_the_functionals": {"formation_energies_of_one_sign": "1 of 1"}, "run_times": ["r²SCAN relaxation in our DFT code, 7 runs (285 atoms): 92 to 572 s each on 16 vCPUs (AMD EPYC, AMD EPYC 9755, Intel Xeon).", "search of the defect's forms with the learned potential PET-MAD, 2 runs (285 atoms): 276 to 351 s each on 16 vCPUs (AMD EPYC).", "r²SCAN single point with a search for lower states in our DFT code, 2 runs (285 atoms): 141 to 314 s each on 16 vCPUs (AMD EPYC, Intel Xeon).", "r²SCAN rough single points on the proposed forms in our DFT code, 3 runs (285 atoms): 96 to 475 s each on 16 vCPUs (AMD EPYC, Intel Xeon).", "relaxations with a learned potential, and not DFT, 2 runs (285 atoms): 8 to 16 s each on one shared H100.", "HSE06 relaxation in our DFT code, 2 runs (285 atoms): 342 to 853 s each on 16 vCPUs (AMD EPYC, Intel Xeon).", "HSE06 single point with a search for lower states in our DFT code, 2 runs (285 atoms): 611 to 780 s each on 32 vCPUs (AMD EPYC).", "HSE06 relaxation in our DFT code (285 atoms): 1,904 s on 32 vCPUs (Intel Xeon).", "HISS single point with a search for lower states in our DFT code, 2 runs (285 atoms): 607 to 1,022 s each on 32 vCPUs (AMD EPYC).", "TASK single point with a search for lower states in our DFT code, 2 runs (285 atoms): 132 to 290 s each on 16 vCPUs (AMD EPYC, Intel Xeon 6975P-C).", "HSE06 relaxation in our DFT code (570 atoms): 684 s on 60 vCPUs (Intel Xeon).", "HSE06 relaxation in our DFT code (570 atoms): 38 s on one H100."]}